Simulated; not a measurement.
{"series": "O going under Ir(211)", "what_changes": "the coverage", "about": "These values are gathered from the members' own records, and the series may have further members that aren't given here. A pair of members is compared in the methods that have both. The methods disagree on it if two put it in opposite orders, each by more than any stated margin, and it's otherwise too close to tell if one is within that margin. Signs are counted likewise. A percentage is null where the mean size is within the margin. Agreement between methods doesn't show that they're right.", "quantities": [{"quantity": "the shallow state's energy over that on the face, in eV", "methods_and_checks": ["Plane-wave PAW DFT in VASP 6.6.1, with its usual datasets at 450 eV. rev-vdW-DF2 made the structures, from the proposals of the learned potential PET-MAD. RPBE, BEEF-vdW and r²SCAN+rVV10 are single points on those, with all lengths scaled to each one's own lattice. The face is an ideal one, in a small cell with no other defect, and energies are electronic unless they say otherwise. The shallow zone is the first 2 to 3 Å under the face, and the deep one the next as many. The values are for one atom going under, while any others stay on the face. Our check against measurements, mostly quoted ones, had only lone atoms in pure metals, with no halogen and only two on a lattice site. It added the interstitials' zero-point energies. For the deepest H's energy against the enthalpy of solution in the bulk, in 14 cases (H), rev-vdW-DF2 was off by a mean 0.11 eV (24% of their mean size), and by 21% in the changes between them, which met our mark. The first figure is 42% in RPBE, 52% in BEEF-vdW and 23% in r²SCAN+rVV10. For the face's state against the deepest, beside the enthalpy of segregation, in 15 cases (C, S, Si and H), rev-vdW-DF2 was off by a mean 0.29 eV (23% of their mean size), and by 56% in the changes between them, which missed our mark. The first figure is 25% in RPBE, 25% in BEEF-vdW and 30% in r²SCAN+rVV10. Those on a lattice site were off by 0.70 eV (50%) and 0.75 eV (79%), against measurements that we had marked beforehand as weak. For the barriers against measured ones, most of which are of diffusion in the bulk and were set beside the inner hop's, in 15 cases (C, H, N and O), rev-vdW-DF2 was off by a mean 0.24 eV (18% of their mean size), and by 34% in the changes between them, which missed our mark. The first figure is 17% in RPBE, 19% in BEEF-vdW and 19% in r²SCAN+rVV10."], "members": [{"member": "1.4 on each nm²", "note": "The top before the shallow state may be too high, as another route couldn't be settled in DFT. The search hadn't ended after 130 DFT calculations.", "rev-vdW-DF2": 3.88, "RPBE": 4.05, "BEEF-vdW": 3.91, "r²SCAN+rVV10": 3.89}, {"member": "5.5 on each nm²", "note": "The top before the shallow state is mainly a motion of other atoms than the one that goes in, so its prefactors are rough.", "rev-vdW-DF2": 2.08, "RPBE": 2.25, "BEEF-vdW": 2.03, "r²SCAN+rVV10": 2.08}, {"member": "9.6 on each nm²", "note": "The shallow state isn't the lowest that was found. A structure with a further guest on another site lies 0.25 eV lower, in rev-vdW-DF2 on the structures' mesh, and such structures weren't sought for themselves. The top before the shallow state is mainly a motion of other atoms than the one that goes in, so its prefactors are rough.", "rev-vdW-DF2": 1.8, "RPBE": 1.87, "BEEF-vdW": 1.71, "r²SCAN+rVV10": 1.74}, {"member": "15.1 on each nm²", "rev-vdW-DF2": 0.01, "RPBE": -0.03, "BEEF-vdW": -0.12, "r²SCAN+rVV10": -0.2}], "agreement": {"margin": 0.05, "all methods": {"on_each_member's_sign": {"agree": 3, "disagree": 0, "too_close_to_tell": 1}, "on_each_pair's_order": {"agree": 6, "disagree": 0}}, "RPBE against rev-vdW-DF2": {"on_each_member's_sign": {"agree": 3, "disagree": 0, "too_close_to_tell": 1}, "on_each_pair's_order": {"agree": 6, "disagree": 0}, "mean_difference": 0.0925, "mean_absolute_difference_as_percent_of_the_mean_size": 5.8, "mean_absolute_difference_in_changes_between_members_as_percent_of_their_mean_size": 6.1}, "BEEF-vdW against rev-vdW-DF2": {"on_each_member's_sign": {"agree": 3, "disagree": 0, "too_close_to_tell": 1}, "on_each_pair's_order": {"agree": 6, "disagree": 0}, "mean_difference": -0.06, "mean_absolute_difference_as_percent_of_the_mean_size": 3.9, "mean_absolute_difference_in_changes_between_members_as_percent_of_their_mean_size": 4.4}, "r²SCAN+rVV10 against rev-vdW-DF2": {"on_each_member's_sign": {"agree": 3, "disagree": 0, "too_close_to_tell": 1}, "on_each_pair's_order": {"agree": 6, "disagree": 0}, "mean_difference": -0.065, "mean_absolute_difference_as_percent_of_the_mean_size": 3.6, "mean_absolute_difference_in_changes_between_members_as_percent_of_their_mean_size": 6.1}}}, {"quantity": "the deep state's energy over that on the face, in eV", "methods_and_checks": ["Plane-wave PAW DFT in VASP 6.6.1, with its usual datasets at 450 eV. rev-vdW-DF2 made the structures, from the proposals of the learned potential PET-MAD. RPBE, BEEF-vdW and r²SCAN+rVV10 are single points on those, with all lengths scaled to each one's own lattice. The face is an ideal one, in a small cell with no other defect, and energies are electronic unless they say otherwise. The shallow zone is the first 2 to 3 Å under the face, and the deep one the next as many. The values are for one atom going under, while any others stay on the face. Our check against measurements, mostly quoted ones, had only lone atoms in pure metals, with no halogen and only two on a lattice site. It added the interstitials' zero-point energies. For the deepest H's energy against the enthalpy of solution in the bulk, in 14 cases (H), rev-vdW-DF2 was off by a mean 0.11 eV (24% of their mean size), and by 21% in the changes between them, which met our mark. The first figure is 42% in RPBE, 52% in BEEF-vdW and 23% in r²SCAN+rVV10. For the face's state against the deepest, beside the enthalpy of segregation, in 15 cases (C, S, Si and H), rev-vdW-DF2 was off by a mean 0.29 eV (23% of their mean size), and by 56% in the changes between them, which missed our mark. The first figure is 25% in RPBE, 25% in BEEF-vdW and 30% in r²SCAN+rVV10. Those on a lattice site were off by 0.70 eV (50%) and 0.75 eV (79%), against measurements that we had marked beforehand as weak. For the barriers against measured ones, most of which are of diffusion in the bulk and were set beside the inner hop's, in 15 cases (C, H, N and O), rev-vdW-DF2 was off by a mean 0.24 eV (18% of their mean size), and by 34% in the changes between them, which missed our mark. The first figure is 17% in RPBE, 19% in BEEF-vdW and 19% in r²SCAN+rVV10."], "members": [{"member": "1.4 on each nm²", "note": "The top before the shallow state may be too high, as another route couldn't be settled in DFT. The search hadn't ended after 130 DFT calculations.", "rev-vdW-DF2": 4.65, "RPBE": 4.77, "BEEF-vdW": 4.59, "r²SCAN+rVV10": 4.66}, {"member": "5.5 on each nm²", "note": "The top before the shallow state is mainly a motion of other atoms than the one that goes in, so its prefactors are rough.", "rev-vdW-DF2": 3.33, "RPBE": 3.43, "BEEF-vdW": 3.27, "r²SCAN+rVV10": 3.24}, {"member": "9.6 on each nm²", "note": "The shallow state isn't the lowest that was found. A structure with a further guest on another site lies 0.25 eV lower, in rev-vdW-DF2 on the structures' mesh, and such structures weren't sought for themselves. The top before the shallow state is mainly a motion of other atoms than the one that goes in, so its prefactors are rough.", "rev-vdW-DF2": 2.97, "RPBE": 2.96, "BEEF-vdW": 2.88, "r²SCAN+rVV10": 2.89}, {"member": "15.1 on each nm²", "rev-vdW-DF2": 2.07, "RPBE": 2.05, "BEEF-vdW": 2.03, "r²SCAN+rVV10": 2.03}], "agreement": {"margin": 0.05, "all methods": {"on_each_member's_sign": {"agree": 4, "disagree": 0}, "on_each_pair's_order": {"agree": 6, "disagree": 0}}, "RPBE against rev-vdW-DF2": {"on_each_member's_sign": {"agree": 4, "disagree": 0}, "on_each_pair's_order": {"agree": 6, "disagree": 0}, "mean_difference": 0.0475, "mean_absolute_difference_as_percent_of_the_mean_size": 1.9, "mean_absolute_difference_in_changes_between_members_as_percent_of_their_mean_size": 6.5}, "BEEF-vdW against rev-vdW-DF2": {"on_each_member's_sign": {"agree": 4, "disagree": 0}, "on_each_pair's_order": {"agree": 6, "disagree": 0}, "mean_difference": -0.0625, "mean_absolute_difference_as_percent_of_the_mean_size": 1.9, "mean_absolute_difference_in_changes_between_members_as_percent_of_their_mean_size": 1.9}, "r²SCAN+rVV10 against rev-vdW-DF2": {"on_each_member's_sign": {"agree": 4, "disagree": 0}, "on_each_pair's_order": {"agree": 6, "disagree": 0}, "mean_difference": -0.05, "mean_absolute_difference_as_percent_of_the_mean_size": 1.7, "mean_absolute_difference_in_changes_between_members_as_percent_of_their_mean_size": 4.2}}}, {"quantity": "the barrier from the face to the shallow state, in eV", "methods_and_checks": ["Plane-wave PAW DFT in VASP 6.6.1, with its usual datasets at 450 eV. rev-vdW-DF2 made the structures, from the proposals of the learned potential PET-MAD. RPBE, BEEF-vdW and r²SCAN+rVV10 are single points on those, with all lengths scaled to each one's own lattice. The face is an ideal one, in a small cell with no other defect, and energies are electronic unless they say otherwise. The shallow zone is the first 2 to 3 Å under the face, and the deep one the next as many. The values are for one atom going under, while any others stay on the face. Our check against measurements, mostly quoted ones, had only lone atoms in pure metals, with no halogen and only two on a lattice site. It added the interstitials' zero-point energies. For the deepest H's energy against the enthalpy of solution in the bulk, in 14 cases (H), rev-vdW-DF2 was off by a mean 0.11 eV (24% of their mean size), and by 21% in the changes between them, which met our mark. The first figure is 42% in RPBE, 52% in BEEF-vdW and 23% in r²SCAN+rVV10. For the face's state against the deepest, beside the enthalpy of segregation, in 15 cases (C, S, Si and H), rev-vdW-DF2 was off by a mean 0.29 eV (23% of their mean size), and by 56% in the changes between them, which missed our mark. The first figure is 25% in RPBE, 25% in BEEF-vdW and 30% in r²SCAN+rVV10. Those on a lattice site were off by 0.70 eV (50%) and 0.75 eV (79%), against measurements that we had marked beforehand as weak. For the barriers against measured ones, most of which are of diffusion in the bulk and were set beside the inner hop's, in 15 cases (C, H, N and O), rev-vdW-DF2 was off by a mean 0.24 eV (18% of their mean size), and by 34% in the changes between them, which missed our mark. The first figure is 17% in RPBE, 19% in BEEF-vdW and 19% in r²SCAN+rVV10."], "members": [{"member": "1.4 on each nm²", "note": "The top before the shallow state may be too high, as another route couldn't be settled in DFT. The search hadn't ended after 130 DFT calculations.", "rev-vdW-DF2": 4.37, "RPBE": 4.5, "BEEF-vdW": 4.33, "r²SCAN+rVV10": 4.49}, {"member": "5.5 on each nm²", "note": "The top before the shallow state is mainly a motion of other atoms than the one that goes in, so its prefactors are rough.", "rev-vdW-DF2": 2.15, "RPBE": 2.25, "BEEF-vdW": 2.03, "r²SCAN+rVV10": 2.14}, {"member": "9.6 on each nm²", "note": "The shallow state isn't the lowest that was found. A structure with a further guest on another site lies 0.25 eV lower, in rev-vdW-DF2 on the structures' mesh, and such structures weren't sought for themselves. The top before the shallow state is mainly a motion of other atoms than the one that goes in, so its prefactors are rough.", "rev-vdW-DF2": 1.88, "RPBE": 1.92, "BEEF-vdW": 1.75, "r²SCAN+rVV10": 1.85}, {"member": "15.1 on each nm²", "rev-vdW-DF2": 2.37, "RPBE": 2.36, "BEEF-vdW": 2.2, "r²SCAN+rVV10": 2.34}], "agreement": {"margin": 0.05, "all methods": {"on_each_member's_sign": {"agree": 4, "disagree": 0}, "on_each_pair's_order": {"agree": 6, "disagree": 0}}, "RPBE against rev-vdW-DF2": {"on_each_member's_sign": {"agree": 4, "disagree": 0}, "on_each_pair's_order": {"agree": 6, "disagree": 0}, "mean_difference": 0.065, "mean_absolute_difference_as_percent_of_the_mean_size": 2.6, "mean_absolute_difference_in_changes_between_members_as_percent_of_their_mean_size": 6.2}, "BEEF-vdW against rev-vdW-DF2": {"on_each_member's_sign": {"agree": 4, "disagree": 0}, "on_each_pair's_order": {"agree": 6, "disagree": 0}, "mean_difference": -0.115, "mean_absolute_difference_as_percent_of_the_mean_size": 4.3, "mean_absolute_difference_in_changes_between_members_as_percent_of_their_mean_size": 5.2}, "r²SCAN+rVV10 against rev-vdW-DF2": {"on_each_member's_sign": {"agree": 4, "disagree": 0}, "on_each_pair's_order": {"agree": 6, "disagree": 0}, "mean_difference": 0.0125, "mean_absolute_difference_as_percent_of_the_mean_size": 1.8, "mean_absolute_difference_in_changes_between_members_as_percent_of_their_mean_size": 6.1}}}, {"quantity": "the barrier from the shallow state to the deep state, in eV", "methods_and_checks": ["Plane-wave PAW DFT in VASP 6.6.1, with its usual datasets at 450 eV. rev-vdW-DF2 made the structures, from the proposals of the learned potential PET-MAD. RPBE, BEEF-vdW and r²SCAN+rVV10 are single points on those, with all lengths scaled to each one's own lattice. The face is an ideal one, in a small cell with no other defect, and energies are electronic unless they say otherwise. The shallow zone is the first 2 to 3 Å under the face, and the deep one the next as many. The values are for one atom going under, while any others stay on the face. Our check against measurements, mostly quoted ones, had only lone atoms in pure metals, with no halogen and only two on a lattice site. It added the interstitials' zero-point energies. For the deepest H's energy against the enthalpy of solution in the bulk, in 14 cases (H), rev-vdW-DF2 was off by a mean 0.11 eV (24% of their mean size), and by 21% in the changes between them, which met our mark. The first figure is 42% in RPBE, 52% in BEEF-vdW and 23% in r²SCAN+rVV10. For the face's state against the deepest, beside the enthalpy of segregation, in 15 cases (C, S, Si and H), rev-vdW-DF2 was off by a mean 0.29 eV (23% of their mean size), and by 56% in the changes between them, which missed our mark. The first figure is 25% in RPBE, 25% in BEEF-vdW and 30% in r²SCAN+rVV10. Those on a lattice site were off by 0.70 eV (50%) and 0.75 eV (79%), against measurements that we had marked beforehand as weak. For the barriers against measured ones, most of which are of diffusion in the bulk and were set beside the inner hop's, in 15 cases (C, H, N and O), rev-vdW-DF2 was off by a mean 0.24 eV (18% of their mean size), and by 34% in the changes between them, which missed our mark. The first figure is 17% in RPBE, 19% in BEEF-vdW and 19% in r²SCAN+rVV10."], "members": [{"member": "5.5 on each nm²", "note": "The top before the shallow state is mainly a motion of other atoms than the one that goes in, so its prefactors are rough.", "rev-vdW-DF2": 3.27, "RPBE": 3.16, "BEEF-vdW": 3.16, "r²SCAN+rVV10": 3.45}, {"member": "15.1 on each nm²", "rev-vdW-DF2": 3.77, "RPBE": 3.68, "BEEF-vdW": 3.71, "r²SCAN+rVV10": 4.09}], "agreement": {"margin": 0.05, "all methods": {"on_each_member's_sign": {"agree": 2, "disagree": 0}, "on_each_pair's_order": {"agree": 1, "disagree": 0}}, "RPBE against rev-vdW-DF2": {"on_each_member's_sign": {"agree": 2, "disagree": 0}, "on_each_pair's_order": {"agree": 1, "disagree": 0}, "mean_difference": -0.1, "mean_absolute_difference_as_percent_of_the_mean_size": 2.8, "mean_absolute_difference_in_changes_between_members_as_percent_of_their_mean_size": 4.0}, "BEEF-vdW against rev-vdW-DF2": {"on_each_member's_sign": {"agree": 2, "disagree": 0}, "on_each_pair's_order": {"agree": 1, "disagree": 0}, "mean_difference": -0.085, "mean_absolute_difference_as_percent_of_the_mean_size": 2.4, "mean_absolute_difference_in_changes_between_members_as_percent_of_their_mean_size": 10.0}, "r²SCAN+rVV10 against rev-vdW-DF2": {"on_each_member's_sign": {"agree": 2, "disagree": 0}, "on_each_pair's_order": {"agree": 1, "disagree": 0}, "mean_difference": 0.25, "mean_absolute_difference_as_percent_of_the_mean_size": 7.1, "mean_absolute_difference_in_changes_between_members_as_percent_of_their_mean_size": 28.0}}}]}